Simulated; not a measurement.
{"series": "Capture at the (+2/+1) level of Ta_Hf in Hf₀.₅Zr₀.₅O₂ in hafnia's polar orthorhombic form, with Hf and Zr in alternate (001) planes, alone and with a neighbouring defect", "what_changes": "the neighbour", "about": "These values are gathered from the members' own records, and the series may have further members that aren't given here. A pair of members is compared in the methods that have both. The methods disagree on it if two put it in opposite orders, each by more than any stated margin, and it's otherwise too close to tell if one is within that margin. Signs are counted likewise. A percentage is null where the mean size is within the margin. Agreement between methods doesn't show that they're right.", "quantities": [{"quantity": "the level above the valence band, in eV", "methods_and_checks": ["DFT, in supercells of 120 to 224 sites, with the screened hybrid HSE06, r²SCAN with 1/ε∞ of exact exchange (DD-r²SCAN), the middle-range hybrid HISS and plain r²SCAN. Each has its own band edges and its own curves, along the line between the two charges' minima. A small v is a vacancy. HSE06's levels passed their lab check, missing 55 measured ones, mostly in Si, Ge and GaN, by 0.13 eV on average (10% of the gap), while HISS's and r²SCAN's failed it. HSE06's differences within a host missed by 0.14 eV, nearly their own mean size, its only three in oxides were about 0.4 eV too shallow, and no gate oxide or silicon nitride was checked."], "members": [{"member": "Ta_Hf–H_i", "note": "+1 is never the stable charge. Its own record has further notes.", "DD-r²SCAN": 4.79, "HISS": 4.97, "r²SCAN": 3.74}, {"member": "N_O–Ta_Hf", "note": "It lies on site 2 of O's 4 kinds (2 Hf and 1 Zr at a mean 2.11 Å in the crystal). +1 is never the stable charge. Its own record has further notes.", "DD-r²SCAN": 1.75, "HISS": 2.08, "r²SCAN": 0.66}, {"member": "Ta_Hf–O_i", "note": "+2 is never the stable charge. Its own record has further notes. It's outside the gap in r²SCAN.", "DD-r²SCAN": 0.92, "HISS": 1.03, "r²SCAN": -0.03}, {"member": "F_O–Ta_Hf", "note": "It lies on site 2 of O's 4 kinds (2 Hf and 1 Zr at a mean 2.11 Å in the crystal). Its own record has further notes.", "DD-r²SCAN": 4.79, "HISS": 4.96, "r²SCAN": 3.74}, {"member": "Mg_Hf–Ta_Hf", "note": "Its own record has further notes. It's outside the gap in r²SCAN.", "DD-r²SCAN": 0.97}, {"member": "Al_Hf–Ta_Hf", "note": "Its own record has further notes. It's outside the gap in r²SCAN. The search for starts, in HSE06 or r²SCAN, met a state well under its own lowest Al_Hf–Ta_Hf(+2), at this charge or another, in which the host had rearranged further or another defect had formed. That state wasn't taken as a start.", "DD-r²SCAN": 0.82, "HISS": 0.91, "r²SCAN": -0.25}, {"member": "Al_Zr–Ta_Hf", "note": "Its own record has further notes. It's outside the gap in r²SCAN. The search for starts, in HSE06 or r²SCAN, met a state well under its own lowest Al_Zr–Ta_Hf(+2), at this charge or another, in which the host had rearranged further or another defect had formed. That state wasn't taken as a start. The search for starts, in HSE06 or r²SCAN, met a state well under its own lowest Al_Zr–Ta_Hf(+1), at this charge or another, in which the host had rearranged further or another defect had formed. That state wasn't taken as a start.", "DD-r²SCAN": 0.83, "HISS": 0.93, "r²SCAN": -0.2}, {"member": "Sr_Hf–Ta_Hf", "note": "Its own record has further notes. It's outside the gap in r²SCAN.", "DD-r²SCAN": 0.92, "HISS": 0.98, "r²SCAN": -0.07}, {"member": "La_Hf–Ta_Hf", "note": "Its own record has further notes. It's outside the gap in r²SCAN. The search for starts, in HSE06 or r²SCAN, met a state well under its own lowest La_Hf–Ta_Hf(+2), at this charge or another, in which the host had rearranged further or another defect had formed. That state wasn't taken as a start. The search for starts, in HSE06 or r²SCAN, met a state well under its own lowest La_Hf–Ta_Hf(+1), at this charge or another, in which the host had rearranged further or another defect had formed. That state wasn't taken as a start.", "HISS": 0.92}, {"member": "La_Zr–Ta_Hf", "note": "Its own record has further notes. It's outside the gap in r²SCAN. The search for starts, in HSE06 or r²SCAN, met a state well under its own lowest La_Zr–Ta_Hf(+2), at this charge or another, in which the host had rearranged further or another defect had formed. That state wasn't taken as a start. The search for starts, in HSE06 or r²SCAN, met a state well under its own lowest La_Zr–Ta_Hf(+1), at this charge or another, in which the host had rearranged further or another defect had formed. That state wasn't taken as a start.", "DD-r²SCAN": 0.79, "HISS": 0.87, "r²SCAN": -0.18}]}, {"quantity": "the mean of the two charges' relaxation energies, in eV", "methods_and_checks": ["DFT, in supercells of 120 to 224 sites, with the screened hybrid HSE06, r²SCAN with 1/ε∞ of exact exchange (DD-r²SCAN), the middle-range hybrid HISS and plain r²SCAN. Each has its own band edges and its own curves, along the line between the two charges' minima. A small v is a vacancy. These missed their lab check: 20 in HSE06, mostly in GaN, were too large by 0.17 eV on average (53% of their mean), as an offset and not a factor, though changes within a host were good to 28%."], "members": [{"member": "Ta_Hf–H_i", "note": "+1 is never the stable charge. Its own record has further notes. r²SCAN's rests on an extended curve.", "DD-r²SCAN": 0.96, "HISS": 1.03, "r²SCAN": 0.76}, {"member": "N_O–Ta_Hf", "note": "It lies on site 2 of O's 4 kinds (2 Hf and 1 Zr at a mean 2.11 Å in the crystal). +1 is never the stable charge. Its own record has further notes.", "DD-r²SCAN": 2.83, "HISS": 2.98, "r²SCAN": 2.44}, {"member": "Ta_Hf–O_i", "note": "+2 is never the stable charge. Its own record has further notes. HSE06's and r²SCAN's rest on an extended curve.", "DD-r²SCAN": 1.22, "HISS": 1.4}, {"member": "F_O–Ta_Hf", "note": "It lies on site 2 of O's 4 kinds (2 Hf and 1 Zr at a mean 2.11 Å in the crystal). Its own record has further notes. r²SCAN's rests on an extended curve.", "DD-r²SCAN": 1.03, "HISS": 1.08, "r²SCAN": 0.83}, {"member": "Mg_Hf–Ta_Hf", "note": "Its own record has further notes. HSE06's, DD-r²SCAN's and r²SCAN's rest on an extended curve.", "DD-r²SCAN": 1.43, "HISS": 1.55}, {"member": "Al_Hf–Ta_Hf", "note": "Its own record has further notes. HSE06's, DD-r²SCAN's and r²SCAN's rest on an extended curve.", "DD-r²SCAN": 1.31, "HISS": 1.44}, {"member": "Al_Zr–Ta_Hf", "note": "Its own record has further notes. HSE06's, DD-r²SCAN's and r²SCAN's rest on an extended curve.", "DD-r²SCAN": 1.29, "HISS": 1.42}, {"member": "Sr_Hf–Ta_Hf", "note": "Its own record has further notes. HSE06's, DD-r²SCAN's and r²SCAN's rest on an extended curve.", "DD-r²SCAN": 1.48, "HISS": 1.59}, {"member": "La_Hf–Ta_Hf", "note": "Its own record has further notes. HSE06's, DD-r²SCAN's and r²SCAN's rest on an extended curve.", "DD-r²SCAN": 1.38, "HISS": 1.51, "r²SCAN": 0.8}, {"member": "La_Zr–Ta_Hf", "note": "Its own record has further notes. HSE06's, DD-r²SCAN's and r²SCAN's rest on an extended curve.", "DD-r²SCAN": 1.26, "HISS": 1.38}]}, {"quantity": "the classical barrier to capturing an electron, in eV, where the level is in the gap and the curves give one under 2.5", "methods_and_checks": ["DFT, in supercells of 120 to 224 sites, with the screened hybrid HSE06, r²SCAN with 1/ε∞ of exact exchange (DD-r²SCAN), the middle-range hybrid HISS and plain r²SCAN. Each has its own band edges and its own curves, along the line between the two charges' minima. A small v is a vacancy. These missed their lab check: half of 16 in HSE06 were 0.12 to 2.3 eV where the measured activation energy is under 0.09, so a high one doesn't show that the real capture is slow."], "members": [{"member": "Ta_Hf–H_i", "note": "+1 is never the stable charge. Its own record has further notes. HSE06's, DD-r²SCAN's, HISS's and r²SCAN's rest on an extended curve.", "HISS": 0.08, "r²SCAN": 0.0}, {"member": "N_O–Ta_Hf", "note": "It lies on site 2 of O's 4 kinds (2 Hf and 1 Zr at a mean 2.11 Å in the crystal). +1 is never the stable charge. Its own record has further notes. HSE06's is not found, as the level stops moving. HISS's rests on an extended curve. In HSE06 and r²SCAN the carrier moves to other atoms on the way to the conduction band, and the curves follow it.", "HISS": 0.0}, {"member": "Ta_Hf–O_i", "note": "+2 is never the stable charge. Its own record has further notes. HSE06's is over 2.5."}, {"member": "F_O–Ta_Hf", "note": "It lies on site 2 of O's 4 kinds (2 Hf and 1 Zr at a mean 2.11 Å in the crystal). Its own record has further notes. HSE06's, DD-r²SCAN's, HISS's and r²SCAN's rest on an extended curve.", "DD-r²SCAN": 0.09, "HISS": 0.05, "r²SCAN": 0.0}, {"member": "Mg_Hf–Ta_Hf", "note": "Its own record has further notes."}, {"member": "Al_Hf–Ta_Hf", "note": "Its own record has further notes. HSE06's is over 2.5."}, {"member": "Al_Zr–Ta_Hf", "note": "Its own record has further notes. HSE06's is over 2.5."}, {"member": "Sr_Hf–Ta_Hf", "note": "Its own record has further notes."}, {"member": "La_Hf–Ta_Hf", "note": "Its own record has further notes. HSE06's, DD-r²SCAN's and HISS's rest on an extended curve."}, {"member": "La_Zr–Ta_Hf", "note": "Its own record has further notes. HSE06's rests on an extended curve."}]}, {"quantity": "the classical barrier to capturing a hole, in eV, where the level is in the gap and the curves give one under 2.5", "methods_and_checks": ["DFT, in supercells of 120 to 224 sites, with the screened hybrid HSE06, r²SCAN with 1/ε∞ of exact exchange (DD-r²SCAN), the middle-range hybrid HISS and plain r²SCAN. Each has its own band edges and its own curves, along the line between the two charges' minima. A small v is a vacancy. These missed their lab check: half of 16 in HSE06 were 0.12 to 2.3 eV where the measured activation energy is under 0.09, so a high one doesn't show that the real capture is slow."], "members": [{"member": "Ta_Hf–H_i", "note": "+1 is never the stable charge. Its own record has further notes. HSE06's is over 2.5."}, {"member": "N_O–Ta_Hf", "note": "It lies on site 2 of O's 4 kinds (2 Hf and 1 Zr at a mean 2.11 Å in the crystal). +1 is never the stable charge. Its own record has further notes.", "DD-r²SCAN": 0.08, "HISS": 0.08}, {"member": "Ta_Hf–O_i", "note": "+2 is never the stable charge. Its own record has further notes. HSE06's rests on an extended curve.", "DD-r²SCAN": 0.01, "HISS": 0.02}, {"member": "F_O–Ta_Hf", "note": "It lies on site 2 of O's 4 kinds (2 Hf and 1 Zr at a mean 2.11 Å in the crystal). Its own record has further notes. HSE06's is over 2.5."}, {"member": "Mg_Hf–Ta_Hf", "note": "Its own record has further notes. DD-r²SCAN's rests on an extended curve.", "DD-r²SCAN": 0.03, "HISS": 0.03}, {"member": "Al_Hf–Ta_Hf", "note": "Its own record has further notes. DD-r²SCAN's rests on an extended curve.", "DD-r²SCAN": 0.04, "HISS": 0.05}, {"member": "Al_Zr–Ta_Hf", "note": "Its own record has further notes. DD-r²SCAN's rests on an extended curve.", "DD-r²SCAN": 0.03, "HISS": 0.04}, {"member": "Sr_Hf–Ta_Hf", "note": "Its own record has further notes. DD-r²SCAN's rests on an extended curve.", "DD-r²SCAN": 0.03, "HISS": 0.04}, {"member": "La_Hf–Ta_Hf", "note": "Its own record has further notes. DD-r²SCAN's rests on an extended curve.", "DD-r²SCAN": 0.03, "HISS": 0.04}, {"member": "La_Zr–Ta_Hf", "note": "Its own record has further notes. DD-r²SCAN's rests on an extended curve.", "DD-r²SCAN": 0.03, "HISS": 0.04}]}]}